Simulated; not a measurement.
{"formula": "LiThF5", "space_group": "I4_1/a", "property": "refractive index and optical absorption", "method": {"name": "r²SCAN by independent particles, moved to HSE06's gap, without excitons, local fields, phonons or spin–orbit coupling", "program": "dft", "known_error": "In our tests on 54 crystals with direct gaps over 1.2 eV, it missed the refractive index measured below the gap by 3% on average, while Abbe numbers were about a quarter too high, and absorption near the edge was often only half the measured."}, "notes": ["The onsets rest on HSE06's gap, which is too narrow in such halides, and leave out excitons, which lower a real edge and so take back part of that error. In our tests on five, that gap lay from 1.5 eV under the measured edge of absorption to 0.3 above it.", "Coordinates of k are in the reciprocal axes of the conventional cell.", "The remaining notes are on the crystal's structure and ground state.", "The gap of a halide in r²SCAN is typically 25 to 35% too narrow, by our tests.", "With spin–orbit coupling a gap in r²SCAN is usually too narrow, so it needn't be nearer the real one than the gap without."], "caution": "Some of these results are doubtful; see the notes after them.", "structure": {"origin_choice": 2, "cell": {"a": 15.12, "c": 6.59}, "sites": [["Li", "16f", 0.0593, 0.1704, 0.274], ["Th", "16f", 0.0605, 0.0564, 0.75], ["F", "16f", 0.0377, 0.0533, 0.3755], ["F", "16f", 0.0498, 0.1731, 0.9822], ["F", "16f", 0.0657, 0.3564, 0.6747], ["F", "16f", 0.0691, 0.4535, 0.9925], ["F", "16f", 0.1572, 0.4524, 0.3846]], "relaxed_in": "r²SCAN", "starting_structure": "a calculated one from the Materials Project"}, "values": {"refractive_index_at_long_wavelengths": 1.51, "electronic_permittivity": 2.28, "refractive_index_at_589_nm": 1.52, "refractive_index_at_589_nm_by_polarisation": {"across c": 1.52, "along c": 1.51}, "birefringence_at_long_wavelengths": 0.006, "birefringence_at_589_nm": 0.006, "abbe_number": 95, "onset_of_direct_absorption_at_1_per_μm_eV": 9.41, "onset_above_band_gap_eV": 0.05, "onset_of_direct_absorption_at_10_per_μm_eV": 9.57, "direct_absorption_at_589_nm_per_μm": 0, "efficiency_of_an_ideal_solar_cell_0.5_μm_thick_by_direct_absorption_percent": 0.0}, "ground_state": {"method": "r²SCAN", "program": "dft", "energy_above_hull_meV_per_atom": 0, "magnetic_order": "none"}, "notes_on_the_results": {"notes": ["Every transition is moved up by 1.94 eV, which makes the least direct gap 9.36 eV, as in HSE06. That is also its band gap.", "The transition across r²SCAN's least direct gap, at a point near k = (1, 0, 0.32), is weak: its Kane energy 2|p|²/m is 0.02 eV, as a mean over polarisations (0.02 across c and 0.00 along c). That is summed over the 4 transitions within about 0.03 eV of the lowest. The first transition at that point whose mean Kane energy is 1 eV or more lies 0.48 eV higher.", "The polarisations' onsets lie close together: their spread, from where one reaches 1 per μm to where all do, is 0.02 eV.", "Up to 16 eV, the mean ε₂, smoothed by 0.1 eV, has peaks of 2.2 at 10.1 eV and 3.3 at 13.4 eV.", "Spin–orbit coupling, which is left out, narrows the least direct gap by 0.22 eV, and may move the onsets by as much.", "The remaining notes are on the crystal's structure and ground state.", "The ground state's band edges weren't searched for again with spin–orbit coupling, so its gap with that may be too wide."]}, "run_times": {"this_property": ["HSE06 single point with band energies (56 atoms, 3×3×3 k-mesh, bands at 6 k-points): 2.1 min on 32 vCPUs (Intel Xeon).", "r²SCAN single point with independent-particle optics (56 atoms, 24 k-points, 481 bands, k·p interpolation between the k-points): 86 s on 16 vCPUs (Intel Xeon).", "r²SCAN single point with independent-particle optics (56 atoms, 24 k-points, 1 k-point for the optics, 218 empty bands): 49 s on 16 vCPUs (Intel Xeon).", "Together these used 1.7 vCPU-hours."]}}